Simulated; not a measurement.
{"formula": "CsRb2CrCl8", "space_group": "P2/m", "property": "band gap", "method": {"name": "HSE06, without phonons or spin–orbit coupling", "program": "dft", "known_error": "In our tests HSE06 left no gap in two magnets that are measured to have one of about 1 eV or more."}, "notes": ["The calculation keeps the crystal's symmetry, so it could miss a gap that needs orbitals or charges to order, or atoms to pair.", "The remaining notes are on the crystal's structure and ground state.", "r²SCAN+U+rVV10 can choose the wrong magnetic order, or give one to a crystal that really has none."], "caution": "The crystal's structure or ground state is in some doubt; see the notes after the results.", "structure": {"cell": {"a": 5.459, "b": 6.879, "c": 9.214, "beta": 105.73}, "sites": [["Cs", "1a", 0, 0, 0], ["Rb", "2n", 0.3523, 0.5, 0.6778], ["Cr", "1c", 0, 0, 0.5], ["Cl", "2m", 0.354, 0, 0.7128], ["Cl", "2n", 0.237, 0.5, 0.0005], ["Cl", "4o", 0.1709, 0.2374, 0.3768]], "relaxed_in": "r²SCAN+U+rVV10 (U = 1 eV on Cr)", "starting_structure": "a calculated one from the Alexandria database"}, "values": {"band_gap_eV": 0.0, "sizes_of_the_largest_moments_within_atomic_spheres_μB": {"Cr": 2.5}}, "ground_state": {"method": "r²SCAN+U+rVV10", "program": "dft", "energy_above_hull_meV_per_atom": 87, "band_gap_eV": 0.0, "magnetic_order": "ferrimagnetic", "kind_of_order_is_decided_in_this_method": false}, "notes_on_the_results": {"notes": ["Neither spin has a gap at the Fermi level in HSE06.", "The remaining notes are on the crystal's structure and ground state.", "The magnetic order is undecided, since the lowest states are too close to rank with confidence.", "The crystal comes out as a metal with its U, which suits insulators: a U favours moments, and an order of charges or orbitals that would open a gap can be missed."]}, "run_times": {"this_property": ["HSE06 single point with band energies, 2 runs (24 atoms, 24 k-points, bands at 7 k-points, spin-polarised): 3.2 to 3.7 min each on 32 vCPUs (Intel Xeon).", "PBEsol+U single point, 6 runs (24 atoms, 9 k-points, spin-polarised): 27 to 58 s each on 4 vCPUs (Intel Xeon), summing to 4.5 min.", "PBEsol+U search for the lowest filling of the orbitals (24 atoms, 9 k-points, spin-polarised, light settings): 36 s on 4 vCPUs (Intel Xeon).", "Together these used 4.0 vCPU-hours."]}}